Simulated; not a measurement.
{"formula": "Rb4K3Au3O2", "space_group": "Immm", "property": "relaxed structure and formation energy", "method": {"name": "r²SCAN", "program": "our DFT code", "known_error": "On alloys and other crystals with few anions or none in our tests, it missed measured formation enthalpies by 0.05 eV per atom and volumes by 1.5% on average. Its competing phases and elements may have used any of our builds. Put on one zero, their energies agreed within 0.13 meV per atom in nine of ten, but about one magnetic run in fifty ended in another state."}, "notes": ["A learned potential took the relaxation's first steps, and DFT finished it. No distortion of lower symmetry was looked for, except any that an order of spins or orbitals brings, so the crystal may be unstable against one.", "The values with spin–orbit coupling rest on a further run, with no atom moved. All the others leave it out. In our tests on six compounds, our DFT code and VASP differed by 0.01 eV per atom on average in the coupling's effect on the formation energy.", "The hull is built from a list of measured and predicted phases of these elements, in the same method. Most of those were relaxed by a learned potential and then loosely by DFT, which in a few left the potential's cell as it was.", "In our tests the cohesive energies of 22 transition metals missed by 0.4 eV per atom on average, and a compound carries its elements' errors in proportion.", "A label such as Rb1 counts that element's sites, in the structure's order.", "The formation energy is relative to bcc Rb, bcc K, fcc Au and O₂ molecules.", "Our list of phases has no other structure of this formula, so none was compared.", "In an intermetallic compound, boride, carbide or silicide of a transition metal, the gap in r²SCAN can be too wide as well as too narrow."], "caution": "Some of these results are doubtful; see the notes after them.", "values": {"formation_energy_eV_per_atom": -0.707, "energy_above_hull_meV_per_atom": 27, "cohesive_energy_eV_per_atom": 2.5, "band_gap_eV": 0.54, "gap_is_direct": false, "least_direct_gap_eV": 0.68, "density_g_per_cm3": 4.51, "volume_Å3_per_atom": 33.16, "magnetic_order": "none", "formation_energy_with_spin_orbit_eV_per_atom": -0.674, "band_gap_with_spin_orbit_eV": 0.49, "least_direct_gap_with_spin_orbit_eV": 0.63, "dimensions_of_bonding": 3, "is_polar": false, "nearest_neighbours_Å": {"K–O": 2.61, "Rb–O": 2.68, "Rb–Au": 3.54}, "neighbours": {"Rb1": "1 O at 2.68 Å, 5 Au (1 at 3.54 and 4 at 3.80 Å) and 2 K at 3.75 Å", "Rb2": "2 O at 2.75 Å (177° apart) and 4 Au (2 at 3.58 and 2 at 3.66 Å)", "K1": "2 O at 2.63 Å (180° apart), 4 K at 3.70 Å, 4 Rb at 3.76 Å and 4 Au at 3.79 Å", "K2": "2 O at 2.61 Å (179° apart), 4 Au (2 at 3.64 and 2 at 3.79 Å), 2 K at 3.70 Å and 6 Rb (2 at 3.75 and 4 at 3.79 Å)", "Au1": "4 Rb at 3.66 Å and 8 K at 3.79 Å [cuboctahedron]", "Au2": "7 Rb (1 at 3.54, 2 at 3.58 and 4 at 3.80 Å) and 2 K at 3.64 Å", "O": "3 K (2 at 2.61 and 1 at 2.63 Å) and 3 Rb (1 at 2.68 and 2 at 2.75 Å) [OK₃Rb₃ octahedron]"}, "shortest_distances_of_other_pairs_Å": {"Rb–Rb": 3.89}, "lowest_mixture_of_other_formulas": [{"formula": "RbAu", "space_group": "Cmcm", "share_of_atoms": 0.417, "formation_energy_eV_per_atom": -0.326, "structure_is_from": "Alexandria"}, {"formula": "K2O", "space_group": "Fm-3m", "share_of_atoms": 0.375, "formation_energy_eV_per_atom": -1.167, "structure_is_from": "the Materials Project"}, {"formula": "Rb3AuO", "space_group": "Pnma", "share_of_atoms": 0.208, "formation_energy_eV_per_atom": -0.772, "structure_is_by_analogy": true}], "energy_above_that_mixture_meV_per_atom": 27}, "structure": {"cell": {"a": 5.227, "b": 5.497, "c": 27.703}, "sites": [["Rb", "4i", 0, 0, 0.1916], ["Rb", "4j", 0.5, 0, 0.4075], ["K", "2a", 0, 0, 0], ["K", "4j", 0.5, 0, 0.0944], ["Au", "2c", 0.5, 0.5, 0], ["Au", "4i", 0, 0, 0.3194], ["O", "4i", 0, 0, 0.095]], "relaxed_in": "r²SCAN", "before_relaxation": {"source": "a calculated one from the Alexandria database", "space_group": "Immm", "cell": {"a": 5.333, "b": 5.599, "c": 28.296}, "sites": [["Rb", "4i", 0, 0, 0.1908], ["Rb", "4j", 0.5, 0, 0.4071], ["K", "2a", 0, 0, 0], ["K", "4j", 0.5, 0, 0.0942], ["Au", "2c", 0.5, 0.5, 0], ["Au", "4i", 0, 0, 0.3184], ["O", "4i", 0, 0, 0.0948]]}}, "notes_on_the_results": {"notes": ["With a gap as narrow as this crystal's, r²SCAN can put the wrong valley lowest, as it does in Ge.", "The RbAu in the mixture lies 24 meV per atom below a measured form, which is in space group Pm-3m (COD 1517938).", "The Rb₃AuO in the mixture lies 20 meV per atom below a measured form, which is in space group Pm-3m (COD 1510260).", "The relaxed crystal is itself among the listed phases, one from Alexandria.", "No moments survive from a start with parallel spins.", "The band gap is indirect, from the zone-boundary point k = (0, 0, 1) to the zone-boundary point k = (0, 0.5, 0.5). The least direct gap lies at the zone-boundary point k = (0.5, 0, 0.5). Here k is in the reciprocal axes of the conventional cell."]}, "run_times": {"relaxation_and_ground_state": ["The learned potential PET-MAD, first guess at the structure, which DFT may not use (12 atoms): 11 s on 4 vCPUs (AMD EPYC).", "Our DFT code, r²SCAN single point, 4 runs (12 atoms): from 11 s (35 k-points) to 63 s (192 k-points) on 4 vCPUs (Intel Xeon), summing to 2.2 min.", "Our DFT code, r²SCAN relaxation (12 atoms, 64 k-points, 5 steps): 12 s on 16 vCPUs (Intel Xeon).", "Our DFT code, r²SCAN single point with band energies (12 atoms, 64 k-points, bands at 72 k-points): 13 s on 16 vCPUs (Intel Xeon).", "Our DFT code, r²SCAN single point with band energies (12 atoms, 64 k-points, bands at 20 k-points): 21 s on 4 vCPUs (Intel Xeon).", "Our DFT code, r²SCAN+SOC single point with band energies (12 atoms, 35 k-points, bands at 8 k-points): 12 s on 16 vCPUs (Intel Xeon).", "Together these used 21 vCPU-minutes."]}}